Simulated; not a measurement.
{"formula": "LaRh2GaSb", "space_group": "P4/nmm", "property": "plasma frequency and Fermi velocity", "method": {"name": "r²SCAN", "program": "The DFT code and BoltzTraP2 26.3.1", "known_error": "In our tests on 28 metals, its plasma frequencies missed the measured ones by 13% in the median and were mostly too high, most of all in the magnets Fe and FeSn, at 1.7 and 2.6 times the measured."}, "notes": ["BoltzTraP2 interpolated the bands from 654 irreducible k-points. The sums over the Fermi surface are at 300 K, without spin–orbit coupling. The plasma frequency is Drude's, unscreened. All electrons are taken to have one mean free path λ, which isn't calculated. Correlations that make electrons heavier are left out."], "values": {"plasma_frequency_eV": 3.47, "rms_fermi_velocity_1e5_m_per_s": 3.32, "resistivity_times_mean_free_path_1e-16_ohm_m2": 14.6, "lowest_plasma_frequency_eV": 2.88, "highest_plasma_frequency_eV": 3.74, "resistivity_times_mean_free_path_along_best_axis_1e-16_ohm_m2": 12.4, "resistivity_times_mean_free_path_along_worst_axis_1e-16_ohm_m2": 22.6}, "structure": {"origin_choice": 2, "cell": {"a": 4.374, "c": 10.574}, "sites": [["La", "2c", 0.25, 0.25, 0.2608], ["Rh", "2a", 0.75, 0.25, 0], ["Rh", "2c", 0.25, 0.25, 0.6158], ["Ga", "2b", 0.75, 0.25, 0.5], ["Sb", "2c", 0.25, 0.25, 0.8608]], "relaxed_in": "r²SCAN", "starting_structure": "a calculated one from the Open Quantum Materials Database"}, "ground_state": {"method": "r²SCAN", "program": "dft", "energy_above_hull_meV_per_atom": 50, "magnetic_order": "none"}, "notes_on_the_results": {"notes": ["The plasma frequency is 3.74 eV in the ab plane and 2.88 along c, with a root mean square of 3.47. On their own k-mesh, these sums have 0.85 states per eV and atom at the Fermi level.", "The resistivity times λ is 12.4 × 10⁻¹⁶ Ω m² in the ab plane and 22.6 along c, with a harmonic mean of 14.6."]}, "run_times": {"this_property": ["r²SCAN single point with band energies (10 atoms, 256 k-points, bands at 50 k-points): 22 s on 4 vCPUs (AMD EPYC).", "r²SCAN single point with band energies, 6 runs (10 atoms, 256 k-points): from 9 s (bands at 252 k-points) to 58 s (bands at 320 k-points) on 16 vCPUs, summing to 2.4 min.", "BoltzTraP2, band interpolation and Boltzmann transport, 4 runs (10 atoms): from 3 s (9 bands, 105 irreducible k-points) to 6 s (9 bands, 654 irreducible k-points) on 4 vCPUs (AMD EPYC), summing to 17 s.", "Together these used 41 vCPU-minutes."]}}